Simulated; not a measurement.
{"formula": "KSn2I6", "space_group": "C2/m", "property": "orbital make-up of the electronic states", "method": {"name": "r²SCAN+rVV10, with Löwdin's projections of the states", "program": "our DFT code", "known_error": "In our tests on 61 crystals, our DFT code and VASP agreed within 0.05 eV on a centre and 1 point on a share nine times in ten, but another choice of orbitals often changes a share by 10 to 60% of itself, and typically moves a centre by 0.1 eV, or by 0.3 for an early metal's d and 0.7 for a metal's p."}, "notes": ["Our DFT code projects the states on free atoms' orbitals, made orthogonal by Löwdin's method, and our own script averages over energy, so counts and shares are approximate.", "A shell's centre is the mean energy of the middle 80% of its filled states, over all its element's atoms, and its marks are the means around their 10% and 90% points. Its count includes its share of the bonds, so a formally empty shell has one too.", "Energies are from the Fermi level, and states are counted down to −17 eV. A shell may have gaps between its marks, so its centre is a mean and needn't be a level. Weight in a distant band can pull a mark far out, and the centre too.", "Densities of states are of both spins, and are converged to about 5%, except beside narrow peaks and in dips. Those at the Fermi level are averaged over about 0.1 eV, so beside a steep edge they take in its tail.", "The empty d shell of K isn't projected on, though those of Ca, Sr and Ba are. So the other atoms' figures take in part of that weight, and can read up to about a fifth higher than they would beside one of those three.", "The rest of the states lies in shells that aren't named, such as most elements' outer s, or in no orbital, as between the atoms. Most metals' empty p shells aren't projected on, so their neighbours' counts and shares take in part of that weight.", "These states are calculated without spin–orbit coupling, which would split I 5p and Sn 5p."], "caution": "The crystal's structure or ground state is in some doubt; see the notes after the results.", "structure": {"cell": {"a": 14.537, "b": 5.8, "c": 11.051, "beta": 120.59}, "sites": [["K", "2a", 0, 0, 0], ["Sn", "4i", 0.1922, 0, 0.6713], ["I", "4i", 0.0045, 0, 0.6886], ["I", "4i", 0.2937, 0, 0.379], ["I", "4i", 0.3423, 0, 0.9656]], "relaxed_in": "r²SCAN+rVV10", "starting_structure": "a calculated one from the Alexandria database"}, "values": {"filled_shells": {"K 3p": {"electrons_per_atom": 6.0, "centre_eV": -13.68, "lower_mark_eV": -13.7, "upper_mark_eV": -13.6}, "Sn 5s": {"electrons_per_atom": 1.7, "centre_eV": -6.2, "lower_mark_eV": -10.2, "upper_mark_eV": -0.9}, "Sn 5p": {"electrons_per_atom": 1.9, "centre_eV": null, "lower_mark_eV": null, "upper_mark_eV": -1.4}, "I 5p": {"electrons_per_atom": 5.3, "centre_eV": -2.15, "lower_mark_eV": -4.1, "upper_mark_eV": -1.1}}, "states_at_the_fermi_level_per_eV_per_atom": 0.13, "mean_states_per_eV_per_atom_in_ranges_from_the_fermi_level": {"−1.5 to 0 eV": 0.69, "−0.3 to 0 eV": 0.15, "0 to 0.3 eV": 0.16, "0 to 1.5 eV": 0.074}, "shares_at_the_fermi_level_percent": {"I 5p": 56, "Sn 5s": 27, "Sn 5p": 13, "the rest": 4}, "states_at_the_fermi_level_per_eV_per_atom_of_its_element": {"Sn 5s": 0.16, "Sn 5p": 0.078, "I 5p": 0.11}}, "ground_state": {"method": "r²SCAN+rVV10", "program": "our DFT code", "energy_above_hull_meV_per_atom": 64, "magnetic_order": "none"}, "notes_on_the_results": {"notes": ["Part of Sn 5p lies far down, among the s bands, which pull its lower mark down to −12.5 eV, and can pull its centre too, which comes out at −4.22 eV, so neither is given as a value.", "Within 1.5 eV of the Fermi level the density of states, per eV and atom and averaged over about 0.1 eV, is highest (2.02) at the lower end of that range. Within 1.5 eV of the Fermi level it is lowest (0.000) at +1.35 eV.", "The remaining notes are on the crystal's structure and ground state.", "In our runs, under 1% of the halogen-rich crystals that began from a measured structure were metals without moments. So the real crystal may distort, split its valences or take moments, and have a gap, though HSE06 seldom opened one in such a metal's own structure."]}, "run_times": {"this_property": ["Our DFT code, r²SCAN+rVV10 single point with density of states (9 atoms, 7×7×7 k-mesh, 13×13×13 k-mesh for the density of states): 5.6 min on 16 vCPUs (Intel Xeon)."]}}